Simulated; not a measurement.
{"formula": "C16H10CdN4O4S2", "space_group": "P-1", "property": "effective masses", "method": {"name": "r²SCAN+rVV10 without spin–orbit coupling or phonons, as the bare bands' conductivity masses, averaged over each edge's carriers at 300 K", "program": "The DFT code and BoltzTraP2 26.3.1"}, "notes": ["A carrier's mass is the harmonic mean over directions.", "The distance to the next band is the least at one k-point, among the states within 0.1 eV of the edge.", "A density-of-states mass gives the effective density of states at 300 K, and can lie under the conductivity mass where a band isn't parabolic.", "Values are capped at 50 mₑ. A heavier mass is only rough, and the interpolation's noise can make it far too light.", "Coordinates of k are in the reciprocal axes of the conventional cell.", "The remaining notes are on the crystal's structure and ground state.", "The gap in r²SCAN+rVV10 is typically 20 to 30% too narrow, by our tests."], "caution": "Some of these results are doubtful; see the notes after them.", "values": {"electron_mass_mₑ": 16, "electron_masses_by_direction_mₑ": {"at 13° from the normal to the ac plane": 7.6, "at 11° from a": 21, "at 8° from the normal to the ab plane": "over 50"}, "electron_density_of_states_mass_mₑ": 9.4, "effective_density_of_conduction_states_at_300_K_per_cm3": 7.2e+20, "conduction_bottom_at": "zone-boundary point k = (0.5, 0.5, 0.5)", "distance_to_the_next_conduction_band_eV": 0.0, "hole_mass_mₑ": 6.9, "hole_masses_by_direction_mₑ": {"at 4° from b": 2.7, "at 5° from the normal to the ab plane": 26, "at 8° from the normal to the bc plane": 39}, "hole_density_of_states_mass_mₑ": 5.9, "effective_density_of_valence_states_at_300_K_per_cm3": 3.6e+20, "valence_top_at": "zone-boundary point k = (0.5, 0.5, 0.5)", "distance_to_the_next_valence_band_eV": 0.11}, "structure": {"cell": {"a": 8.248, "b": 9.696, "c": 10.641, "alpha": 77.69, "beta": 83.65, "gamma": 77.16}, "sites": [["Cd", "2i", 0.2339, 0.0419, 0.4913], ["C", "2i", 0.0117, 0.2753, 0.2704], ["C", "2i", 0.0599, 0.5065, 0.3056], ["C", "2i", 0.0669, 0.6425, 0.3234], ["C", "2i", 0.1531, 0.38, 0.3777], ["C", "2i", 0.1743, 0.652, 0.4126], ["C", "2i", 0.1796, 0.7924, 0.4434], ["C", "2i", 0.2635, 0.3915, 0.4636], ["C", "2i", 0.2737, 0.5269, 0.4794], ["C", "2i", 0.2771, 0.9268, 0.0651], ["C", "2i", 0.3412, 0.9676, 0.1629], ["C", "2i", 0.4034, 0.2107, 0.851], ["C", "2i", 0.3748, 0.8188, 1.0053], ["C", "2i", 0.4329, 0.0466, 0.6945], ["C", "2i", 0.4656, 0.2492, 0.9509], ["C", "2i", 0.4575, 0.6833, 0.8579], ["C", "2i", 0.5007, 0.0997, 0.7944], ["O", "2i", 0.0734, 0.9052, 0.4007], ["O", "2i", 0.2808, 0.0988, 0.6708], ["O", "2i", 0.2907, 0.7977, 0.5146], ["O", "2i", 0.4763, 0.0471, 0.3626], ["N", "2i", 0.0382, 0.828, 0.7693], ["N", "2i", 0.1229, 0.2529, 0.3575], ["N", "2i", 0.334, 0.7762, 0.9], ["N", "2i", 0.4518, 0.6263, 0.7544], ["H", "2i", -0.0114, 0.7397, 0.2742], ["H", "2i", -0.0022, 0.9315, 0.7231], ["H", "2i", 0.1407, 0.8071, 0.8237], ["H", "2i", 0.1566, 0.9823, 0.03], ["H", "2i", 0.2799, 0.2594, 0.819], ["H", "2i", 0.2722, 0.0572, 0.2049], ["H", "2i", 0.3384, 0.2958, 0.5178], ["H", "2i", 0.3568, 0.5375, 0.547], ["H", "2i", 0.3812, 0.6893, 0.6824], ["H", "2i", 0.4413, 0.4327, 0.2782], ["S", "2i", 0.0654, 0.5414, 0.7927], ["S", "2i", 0.3655, 0.3668, 0.0516]], "relaxed_in": "r²SCAN+rVV10", "starting_structure": "a measured one from the Crystallography Open Database"}, "ground_state": {"method": "r²SCAN+rVV10", "program": "dft", "energy_above_hull_meV_per_atom": 189, "magnetic_order": "none"}, "notes_on_the_results": {"notes": ["Electrons, whose edge lies at the zone-boundary point k = (0.5, 0.5, 0.5): 7.59 mₑ at 13° from the normal to the ac plane, 21.2 at 11° from a and 120 at 8° from the normal to the ab plane, with a harmonic mean of 16.0. Their density-of-states mass, with all bands and valleys, is 9.36 mₑ. At the edge's own wavevector, the next band lies 0.07 eV higher. Among the states within 0.1 eV of the edge, that vertical distance falls to zero.", "The remaining notes are on the crystal's structure and ground state.", "Its volume ends 6% smaller than in the measured structure from which it began. The calculation leaves out thermal and zero-point expansion."], "on_the_method": {"known_error": "We have no test on bands as narrow as its electrons' and holes', whose masses depend strongly on the functional, and whose real carriers often hop as small polarons."}}, "run_times": {"this_property": ["r²SCAN+rVV10 single point with band energies, 6 runs (74 atoms, 12 k-points): from 11 s (bands at 1 k-point) to 2.2 min (bands at 320 k-points) on 16 vCPUs (AMD EPYC), summing to 5.8 min.", "BoltzTraP2, band interpolation and Boltzmann transport (74 atoms, 8 bands, 274 irreducible k-points): 4 s on 4 vCPUs (AMD EPYC).", "Together these used 93 vCPU-minutes."]}}